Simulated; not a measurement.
{"formula": "Ag3SbSe4", "space_group": "Pmn2_1", "property": "point defect", "of": {"defect": "Cr on Sb's site"}, "method": {"name": "r²SCAN+rVV10 supercell at one k-point, searched from several starting structures in PBEsol, corrected for its size, and set against HSE06's band edges", "program": "VASP 6.6.1, with our DFT code for the band edges and the permittivity, and pydefect 0.10.1 for the correction", "known_error": "Twenty-nine levels of Ti to Cu, nearly all in tetrahedral semiconductors, were 0.2 eV from measured ones on average, but both in gaps of over 3.5 eV were 0.8 too high; formation energies were 0.5 eV off for Schottky and Frenkel pairs, nearly all in halides, and a like calculation of neutral oxygen vacancies was 0.8 eV off."}, "notes": ["Where Cr has a partly filled d or f shell, its levels are less sure, since r²SCAN misplaces such a shell.", "The remaining notes are on the crystal's structure and ground state.", "r²SCAN+rVV10 puts Cu's and Ag's filled d levels too high, so such a compound's gap is typically 0.6 to 1.1 eV too narrow, and can close."], "caution": "Some of these results are doubtful; see the notes after them.", "structure": {"cell": {"a": 8.137, "b": 7.531, "c": 6.805}, "sites": [["Ag", "2a", 0, 0.1641, 0], ["Ag", "4b", 0.203, 0.2804, 0.3669], ["Sb", "2a", 0, 0.8039, 0.3981], ["Se", "2a", 0, 0.0964, 0.5783], ["Se", "2a", 0, 0.8192, 0.0285], ["Se", "4b", 0.2454, 0.6238, 0.5025]], "relaxed_in": "r²SCAN+rVV10", "starting_structure": "a guess, made by putting other elements into another crystal's structure, and relaxing or resizing it with learned potentials"}, "values": {"host_band_gap_eV": 0.88, "stable_charges": [1, 0, -1], "transition_levels": [{"charges": "+1/0", "above_valence_band_eV": 0.06, "below_conduction_band_eV": 0.81}, {"charges": "0/-1", "above_valence_band_eV": 0.58, "below_conduction_band_eV": 0.29}], "formation_energy_with_fermi_level_at_valence_band_top_eV": {"+1": 1.19, "0": 1.25, "-1": 1.83}, "formation_energy_with_fermi_level_in_mid_gap_eV": 1.25, "growth_for_these_energies": {"favours_the_defect": "most", "chemical_potentials_from_elements_at_0_K_eV": {"Cr": -2.12, "Sb": -0.66}, "in_equilibrium_with": ["the phases into which the crystal would decompose, in its place", "solid Ag₂Se from the Materials Project", "solid AgSbSe₂ (structure by analogy)", "solid CrSbSe₃ from the Materials Project"]}, "unpaired_electrons": {"+1": 0, "0": 1, "-1": 2}, "capture_of_a_carrier": {"charge_before": -1, "captures": "hole", "zero_phonon_line_eV": 0.58, "relaxation_energy_eV": 0.07, "mean_phonon_energy_meV": null, "huang_rhys_factor": null, "classical_barrier_to_nonradiative_capture_eV": null, "emission_peak_if_radiative_eV": 0.51, "emission_width_at_300_K_eV": 0.14}}, "ground_state": {"method": "r²SCAN+rVV10", "program": "our DFT code", "energy_above_hull_meV_per_atom": 46, "magnetic_order": "none"}, "notes_on_the_results": {"notes": ["Charges from +1 to −1 were calculated, in a supercell of 48 atoms whose images lie 10.2 Å apart. There, at one mean-value k-point, away from Γ, VASP relaxed 17 defect structures with PBEsol, and then, with r²SCAN+rVV10, the best at each charge that the defect held. A relaxation stops, often at its first step in the second functional, once it is predicted to gain under 4 meV more in the first or 8 meV in the second, and that gain is counted. One that runs out of steps may have up to 50 meV left. The size correction (after Kumagai and Oba) uses a static permittivity of 11.6 to 12.3 by axis, from our DFT code's perturbation theory with r²SCAN. That functional gives this crystal a direct gap of only 0.37 eV, so the permittivity is a rough one, from a coarse k-mesh that avoids the points of high symmetry.", "Aligned by the mean electrostatic potential, HSE06's valence-band top lies 0.34 eV below r²SCAN+rVV10's, and its conduction-band bottom 0.21 eV above r²SCAN+rVV10's, whose gap is 0.32 eV with the supercell's settings. These values leave out spin–orbit coupling, which hardly changes the ground state's gap. Unless it is said below, a deep level stays put while those edges move, so its depth changes by that edge's shift.", "At a charge of +1, it has 4 Se at 2.23 to 2.25 Å, where Sb had 4 Se at 2.52 Å. At a charge of 0, with one unpaired electron and 68% of the atoms' spin on one Cr, it has 4 Se at 2.31 Å, where Sb had 4 Se at 2.52 Å. At a charge of −1, with two unpaired electrons and 84% of the atoms' spin on one Cr, it has 4 Se at 2.34 Å, where Sb had 4 Se at 2.52 Å.", "These energies put the crystal 46 meV per atom above its competing phases of other formulas, so it is taken as level with them, which narrows the chemical potentials' range or fixes them.", "At a charge of −1 the defect can capture a hole from the valence-band top, which frees 0.58 eV. The atoms then move, by 5.2 amu^½ Å in mass-weighted distance, and give 0.07 eV to phonons, so the emission peaks at 0.51 eV. Of that relaxation, 0.03 eV is the correction for the cell's size, mostly for the ions' polarisation beyond it. The motion and its forces are only those within the cell. They relax too little within the cell for the phonons' energy to be told from noise, but by a classical estimate the band is 0.14 eV wide at half its height at 300 K. As it came, that energy is 21 meV, for a Huang–Rhys factor of 3.2, which is only for information. The two states' parabolas cross 0.99 eV up, which is the classical barrier to capture without light. Any error in HSE06's gap passes into these energies. This isn't the light of a transition within Cr's own d or f shells, which wasn't calculated. With so little relaxation the barrier can't be told from noise either. In our tests in GaN, this method's emission peaks were 0.15 to 0.9 eV too low.", "The level (+1/0) lies inside r²SCAN's own valence band, and would leave the gap if it moved with that edge to HSE06's. The level (+1/0) lies so near the valence-band top that the charge +1 may not be stable. Only the nearest neighbours are listed, so longer bonds may be left out.", "The remaining notes are on the crystal's structure and ground state.", "The crystal's relaxation moved far from the starting structure.", "The ground state's band edges weren't searched for again with spin–orbit coupling, so its gap with that may be too wide."]}, "run_times": {"this_property": ["Our DFT code, r²SCAN single point, 2 runs (16 atoms): 21 s (24 k-points) and 41 s (96 k-points) on 4 vCPUs (AMD EPYC).", "Our DFT code, r²SCAN single point with band energies (16 atoms, 54 k-points, bands at 63 k-points): 28 s on 16 vCPUs (AMD EPYC).", "Our DFT code, r²SCAN single point with band energies, 2 runs (16 atoms, 54 k-points): 34 s (bands at 9 k-points) and 35 s (bands at 7 k-points) on 4 vCPUs (AMD EPYC).", "Our DFT code, HSE06 single point with band energies (16 atoms, 36 k-points, bands at 2 k-points): 5.0 min on 16 vCPUs (AMD EPYC).", "Our DFT code, HSE06 single point (16 atoms, 36 k-points): 5.2 min on 16 vCPUs (AMD EPYC).", "Our DFT code, r²SCAN single point with band energies (16 atoms, 54 k-points, bands at 4 k-points): 24 s on 4 vCPUs (AMD EPYC).", "Our DFT code, r²SCAN DFPT permittivity and Born charges with their ground state (16 atoms, 24 k-points): 6.6 min on 16 vCPUs (AMD EPYC).", "Our DFT code, r²SCAN DFPT Γ-point phonons with their ground state (16 atoms, 24 k-points): 52 min on 16 vCPUs (AMD EPYC).", "pydefect, finite-size charge corrections, 16 runs: 2 to 4 s each on 4 vCPUs, summing to 41 s.", "Its runs, timed or not, include those on the perfect crystal, and any on an element, but not those behind its hull of competing phases."]}}